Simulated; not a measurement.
{"formula": "Y4SiTe3", "space_group": "Cmmm", "property": "band gap", "method": {"name": "HSE06, without phonons or spin–orbit coupling, but for the values that name the coupling", "program": "dft", "known_error": "In our tests HSE06 closed several narrow gaps, of up to 0.3 eV, and an optical one of 0.75 eV. A zero can also be false where the real crystal has a lower symmetry."}, "notes": ["The calculation keeps the crystal's symmetry, so it could miss a gap that needs orbitals or charges to order, or atoms to pair."], "caution": "The crystal's structure or ground state is in some doubt; see the notes after the results.", "structure": {"cell": {"a": 8.686, "b": 12.165, "c": 4.261}, "sites": [["Y", "4g", 0.2777, 0, 0], ["Y", "4j", 0, 0.2675, 0.5], ["Si", "2c", 0.5, 0, 0.5], ["Te", "2d", 0, 0, 0.5], ["Te", "4e", 0.25, 0.25, 0]], "relaxed_in": "r²SCAN+rVV10", "starting_structure": "a calculated one from the Alexandria database"}, "values": {"band_gap_eV": 0.0, "band_gap_with_spin_orbit_eV": 0.0}, "ground_state": {"method": "r²SCAN+rVV10", "program": "dft", "energy_above_hull_meV_per_atom": 9, "band_gap_eV": 0.0, "band_gap_with_spin_orbit_eV": 0.0, "magnetic_order": "none"}, "notes_on_the_results": {"notes": ["When HSE06 is made self-consistent with spin–orbit coupling, there is still no gap.", "The remaining notes are on the crystal's structure and ground state.", "Another structure of this formula, one built by analogy with a form of Sc₄SiTe₃, in space group P2/c, lies 7 meV per atom below the crystal."]}, "run_times": {"this_property": ["HSE06 single point with band energies (8 atoms, 105 k-points, bands at 7 k-points): 2.5 min on 16 vCPUs (AMD EPYC).", "r²SCAN+SOC single point with band energies (8 atoms, 120 k-points, with a search for the band edges over many further k-points): 17 s on 16 vCPUs (AMD EPYC).", "HSE06+SOC single point with band energies (8 atoms, 105 k-points, bands at 3 k-points): 7.3 min on 32 vCPUs (AMD EPYC).", "r²SCAN single point, 2 runs (8 atoms): 7 s (54 k-points) and 18 s (384 k-points) on 4 vCPUs (AMD EPYC).", "r²SCAN single point with band energies (8 atoms, 224 k-points, bands at 168 k-points): 12 s on 16 vCPUs (AMD EPYC).", "Together these used 4.7 vCPU-hours."]}}